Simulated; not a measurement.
{"formula": "CaHf(AsO4)2", "space_group": "C2/m", "property": "effective masses", "method": {"name": "r²SCAN without spin–orbit coupling or phonons, as the bare bands' conductivity masses, averaged over each edge's carriers at 300 K", "program": "The DFT code and BoltzTraP2 26.3.1", "known_error": "We have no test on bands as narrow as its holes', whose masses depend strongly on the functional, and whose real carriers often hop as small polarons, while in our tests the electrons' masses of 12 semiconductors were 8% off HSE06's."}, "notes": ["A carrier's mass is the harmonic mean over directions.", "The distance to the next band is the least at one k-point, among the states within 0.1 eV of the edge.", "Values are capped at 50 mₑ. A heavier mass is only rough, and the interpolation's noise can make it far too light.", "Coordinates of k are in the reciprocal axes of the conventional cell.", "The remaining notes are on the crystal's structure and ground state.", "The gap in r²SCAN is typically 20 to 30% too narrow, by our tests."], "structure": {"cell": {"a": 8.372, "b": 5.594, "c": 7.188, "beta": 89.81}, "sites": [["Ca", "2a", 0, 0, 0], ["Hf", "2c", 0, 0, 0.5], ["As", "4i", 0.3594, 0, 0.2626], ["O", "4i", 0.2386, 0, 0.4499], ["O", "4i", 0.2726, 0, 0.058], ["O", "8j", 0.0242, 0.2499, 0.7165]], "relaxed_in": "r²SCAN", "starting_structure": "a calculated one, made by putting other elements into a structure from the Materials Project or the Crystallography Open Database and relaxing it with the learned potential PET-OMat"}, "values": {"electron_mass_mₑ": 0.86, "electron_masses_by_direction_mₑ": {"along b": 0.49, "at 2° from a": 0.92, "at 2° from the normal to the ab plane": 2.6}, "electron_density_of_states_mass_mₑ": 1.0, "effective_density_of_conduction_states_at_300_K_per_cm3": 2.5e+19, "conduction_bottom_at": "zone-boundary point k = (1, 0, 0)", "distance_to_the_next_conduction_band_eV": 1.3, "hole_mass_mₑ": 3.7, "hole_masses_by_direction_mₑ": {"along b": 1.4, "at 5° from c": 16, "at 5° from the normal to the bc plane": "over 50"}, "hole_density_of_states_mass_mₑ": 6.6, "effective_density_of_valence_states_at_300_K_per_cm3": 4.2e+20, "valence_top_at": "Γ", "distance_to_the_next_valence_band_eV": 0.43}, "ground_state": {"method": "r²SCAN", "program": "dft", "energy_above_hull_meV_per_atom": 30, "magnetic_order": "none"}, "notes_on_the_results": {"notes": ["Holes, whose edge lies at Γ: 1.38 mₑ along b, 15.7 at 5° from c and 67 at 5° from the normal to the bc plane, with a harmonic mean of 3.74. Their density-of-states mass, with all bands and valleys, is 6.58 mₑ. At the edge's own wavevector, the next band lies 0.50 eV lower. Among the states within 0.1 eV of the edge, that vertical distance falls to about 0.43 eV."]}, "run_times": {"this_property": ["r²SCAN single point with band energies (12 atoms, 48 k-points, bands at 93 k-points): 16 s on 4 vCPUs (AMD EPYC).", "r²SCAN single point with band energies, 4 runs (12 atoms, 48 k-points): from 8 s (bands at 320 k-points) to 10 s (bands at 255 k-points) on 16 vCPUs (AMD EPYC), summing to 35 s.", "BoltzTraP2, band interpolation and Boltzmann transport (12 atoms, 3 bands, 604 irreducible k-points): 8 s on 4 vCPUs (AMD EPYC).", "Together these used 11 vCPU-minutes."]}}